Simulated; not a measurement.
{"material": "amorphous SiO₂/largely crystalline HfO₂ with an oxide layer of V, at 10.9×10¹⁴ cations/cm²", "family": "thinner and thicker dipole layers between amorphous silica and largely crystalline hafnia", "design": {"dopant": "V", "codopant": null, "share": 50, "cations": 12}, "added_cations_1e14_per_cm2": {"V": 10.88}, "method": "Learned potentials made this structure. NEP89 quenched the two films, and PET-MAD relaxed them, and then, with every mass set to 25 u, melted the middle of the stack at 5000 K, held it at 3200 K for 4.5 ps, cooled it to 1400 K in 9 ps and then to 100 K, and relaxed it. r²SCAN at 500 eV (PAW, Γ point, dipole correction) then relaxed it for up to 12 steps, towards 0.12 eV/Å. Atoms tagged 0 stayed where the potentials put them, and those tagged 2 moved as one body. The undoped stacks' and crystalline oxides' values were calculated beforehand in the DFT code, with the same PAW files. A threshold shift is the vacuum step of a blank, which is the same stack with a layer of HfO₂, less this stack's. Each film's order is measured by the strongest Bragg peak of its outermost 12 cations, which is 1 in a perfect crystal. With only that many atoms, even a glass has a sizeable peak by chance. They are mostly atoms that are held during the melt, so either film can be less ordered nearer the layer. A cell counts only if a chain of bonds to oxygen joins the silica to the hafnia. By our own rule, a bond is within 1.25 times the sum of two covalent radii, or 3.1 Å for Ag, Cd, Hg, Tl, Pb, Bi and Po. This test wasn't applied to the blank's cells, or to those of the check against measurements. The blank's layer has as many cations as this one. What HSE06 adds to the blank is taken from a blank with eight.", "check_against_measurements": "At this dose the method failed its check. With La, Al and Y, mean shifts from the blank were 0.37 V off, where predicting no shift gives 0.29, though the three came out in the measured order. From the stack with no layer, which wasn't the check's zero, they were 0.20 V off. The measured values were interpolated or scaled from other doses, and the other elements and quantities are unchecked at this one. No measured shift was compared for V.", "limits": "There is no silicon channel, gate metal or fixed charge, and the layer was put at the interface by hand. The potentials have no explicit long-range electrostatics. PET-MAD's energies favour large dipoles more than r²SCAN's do, so it probably exaggerates differences between layers. The slab's free faces can set its gap. The melt's height is fixed by an assumed volume for each oxide, which the added thickness mostly repeats.", "zero_of_the_shifts": "The blank only adds HfO₂ to HfO₂, which should shift nothing, yet its vacuum step lies 0.41 ± 0.05 V from that of the stack with no layer, for an unknown cause. So the zero of these shifts is unsure by about that much, and those from the blank were mostly more negative than the measured ones.", "threshold_shift_of_all_cells_V": {"mean": -0.652, "standard_error": 0.079, "cells": 111, "mean_from_the_stack_with_no_layer": -0.259}, "r2SCAN": {"vacuum_step_hafnia_less_silica_eV": -0.377, "slab_gap_eV": 0.97, "highest_filled_state_shares": {"Si": 0.0, "O": 0.93, "Hf": 0.05, "V": 0.01}, "lowest_empty_state_shares": {"Si": 0.02, "O": 0.27, "Hf": 0.0, "V": 0.71}, "threshold_shift_V": -1.051, "largest_force_left_eV_per_angstrom": 0.837, "dopants": {"V": {"effective_coordination_number": 3.9, "oxygen_bond_angstrom": 1.73, "share_of_its_oxygens_on_Si": 0.2, "share_of_its_oxygens_on_Hf": 0.51}}, "strongest_Bragg_peak_of_the_outermost": {"Hf": 1.0, "Si": 0.51}, "fewest_bonds_to_cut_to_part_the_films": 6, "Si_O_Si_bridges": 43, "oxygens_on_one_Si": 11, "O_O_bonds": 0}, "structure_from_the_learned_potentials": {"cell_angstrom": [10.5, 10.5, 32.0], "elements": "Si Si O O O Si O Si Si O O Si O O Si O O O O O O Si O O Si Si Si Si O O O Si O O O O Si O Si O O O O O Si O O O Si O O Si O Si O O Si O O O Si O Si O O O O O Si O Si O O O O Hf O Hf O Hf O O Hf O Hf Hf O O Hf O O O Hf O Hf O Hf O O O Hf O Hf O Hf Hf O Hf O O O O O O O O O O O O Hf O O O O Hf Hf O O Hf O O O Hf Hf Hf O Hf O O Hf O O O O V V V V O O O O O V O O V O O V V V O O O V O V V O O O O O O O O O O O O O O O O", "tags": "011011000100011110110110101111011001110111111100100100111010000011000100212111112222122221121212211111221112212111212121221212121222212221112211111111111111111111111111111111111111111111", "positions_angstrom": [[5.265, 9.789, 6.369], [7.522, 5.77, 9.383], [8.635, 4.32, 15.691], [4.364, 3.748, 6.774], [8.552, 5.214, 10.528], [3.523, 7.249, 11.439], [2.082, 4.79, 7.424], [4.171, 7.804, 8.382], [0.012, 1.104, 7.096], [4.035, 10.343, 12.116], [4.382, 6.175, 8.102], [0.307, 8.926, 6.104], [2.952, 1.602, 7.579], [0.478, 5.518, 11.355], [7.461, 8.208, 10.808], [7.572, 3.945, 13.351], [6.625, 2.92, 11.042], [5.263, 8.869, 7.746], [1.817, 0.968, 16.188], [6.288, 1.693, 13.37], [6.665, 4.502, 8.895], [3.083, 0.967, 11.508], [1.78, 2.93, 9.327], [0.81, 10.486, 6.208], [6.009, 0.616, 14.548], [8.231, 9.89, 6.341], [8.515, 7.539, 13.71], [5.293, 9.352, 12.308], [2.443, 3.706, 12.757], [8.232, 5.644, 18.176], [0.596, 0.721, 8.594], [6.366, 3.119, 12.639], [4.705, 1.078, 15.366], [3.448, 6.298, 5.733], [4.139, 8.991, 5.443], [6.38, 9.411, 11.063], [8.231, 9.687, 15.977], [3.801, 2.381, 11.427], [2.056, 1.378, 8.912], [2.026, 7.808, 12.021], [8.881, 8.361, 9.97], [8.544, 8.784, 14.669], [6.662, 6.956, 10.11], [2.884, 3.566, 15.456], [9.987, 4.503, 10.485], [10.1, 3.089, 11.267], [1.498, 8.148, 5.313], [10.365, 4.466, 8.901], [7.406, 4.796, 14.718], [6.758, 9.815, 5.683], [2.825, 8.132, 7.524], [5.764, 3.487, 9.777], [8.307, 6.558, 8.194], [2.994, 7.885, 5.916], [3.79, 7.854, 9.958], [2.77, 0.462, 9.996], [3.832, 4.068, 11.746], [8.932, 0.849, 6.733], [10.098, 7.221, 13.268], [9.318, 9.075, 5.415], [3.603, 5.219, 6.994], [0.397, 2.699, 6.986], [4.455, 2.186, 7.38], [5.073, 0.924, 6.544], [4.516, 4.37, 10.271], [3.201, 5.692, 11.752], [5.297, 2.321, 8.78], [10.45, 8.149, 7.523], [1.056, 3.74, 8.094], [7.75, 6.34, 14.422], [9.045, 8.014, 8.352], [8.076, 9.159, 7.774], [2.134, 5.694, 26.627], [9.135, 9.877, 23.054], [9.13, 5.694, 26.624], [9.234, 8.545, 21.438], [0.041, 7.268, 17.266], [3.842, 5.834, 22.604], [3.512, 10.174, 20.923], [7.195, 0.632, 22.416], [9.123, 2.884, 26.683], [2.128, 0.443, 26.633], [0.381, 1.735, 26.261], [0.384, 0.482, 24.677], [7.083, 7.535, 18.654], [9.136, 9.573, 25.164], [9.134, 0.445, 26.635], [0.38, 3.208, 24.875], [3.882, 6.983, 26.259], [7.792, 4.189, 21.028], [4.156, 7.685, 21.423], [5.631, 8.133, 26.686], [7.403, 5.682, 22.491], [5.627, 0.443, 26.62], [2.136, 8.603, 21.472], [7.389, 0.476, 24.677], [2.132, 4.321, 25.156], [2.207, 7.15, 22.886], [3.909, 2.402, 20.792], [2.198, 4.694, 23.035], [4.576, 5.368, 16.633], [1.929, 1.893, 22.486], [9.127, 4.319, 25.157], [7.368, 5.73, 24.677], [0.503, 5.969, 22.631], [3.706, 0.968, 22.468], [5.582, 1.676, 22.708], [5.624, 4.323, 25.16], [2.134, 2.886, 26.684], [7.112, 6.973, 20.773], [2.132, 8.136, 26.685], [10.443, 4.042, 17.677], [3.909, 8.881, 17.0], [1.635, 8.745, 15.456], [7.386, 8.454, 24.874], [9.099, 1.878, 22.313], [5.627, 5.691, 26.638], [7.104, 1.369, 20.385], [3.87, 0.474, 24.672], [2.766, 6.456, 17.099], [5.632, 9.565, 25.156], [5.624, 2.884, 26.684], [2.118, 9.902, 23.082], [3.883, 8.45, 24.866], [7.371, 9.414, 21.262], [3.876, 1.734, 26.253], [3.818, 9.485, 18.986], [3.879, 3.198, 24.858], [9.184, 4.512, 23.056], [7.381, 6.983, 26.261], [0.384, 8.454, 24.864], [0.386, 5.731, 24.672], [7.374, 3.204, 24.865], [0.393, 0.709, 22.624], [0.384, 6.987, 26.255], [2.133, 9.572, 25.158], [3.886, 5.727, 24.675], [3.662, 1.849, 16.836], [0.374, 2.917, 14.141], [5.78, 3.661, 19.515], [7.377, 1.737, 26.255], [9.137, 8.133, 26.687], [3.805, 5.078, 20.656], [9.858, 2.894, 19.913], [7.963, 2.859, 17.97], [5.827, 8.281, 21.647], [0.143, 1.993, 12.584], [9.232, 3.43, 21.407], [8.773, 4.278, 17.412], [9.062, 7.003, 22.706], [0.881, 9.558, 17.99], [0.477, 7.387, 21.133], [0.953, 5.941, 19.13], [5.604, 4.731, 22.987], [3.984, 3.667, 19.773], [2.274, 8.248, 19.422], [6.021, 4.587, 15.496], [1.782, 3.94, 14.264], [9.501, 0.964, 12.869], [1.616, 1.071, 12.254], [3.071, 7.749, 16.071], [0.651, 4.312, 19.356], [1.013, 6.542, 12.63], [7.857, 7.812, 12.301], [5.632, 8.705, 19.473], [5.65, 1.453, 17.988], [6.648, 2.258, 19.023], [1.504, 5.706, 14.101], [0.404, 7.774, 18.714], [0.898, 10.064, 16.394], [4.193, 6.911, 15.138], [3.27, 0.745, 18.362], [5.057, 4.072, 12.836], [5.884, 9.686, 13.766], [5.7, 6.415, 17.775], [2.075, 3.505, 19.339], [9.267, 8.111, 19.33], [5.593, 9.665, 22.865], [0.371, 9.873, 21.14], [7.663, 8.798, 17.191], [6.004, 7.199, 22.94], [4.696, 7.838, 12.361], [0.186, 4.627, 21.147], [7.249, 0.408, 15.567], [9.704, 10.407, 16.157], [4.004, 3.706, 17.748]]}, "structure_after_r2SCAN": {"cell_angstrom": [10.5, 10.5, 32.0], "elements": "Si Si O O O Si O Si Si O O Si O O Si O O O O O O Si O O Si Si Si Si O O O Si O O O O Si O Si O O O O O Si O O O Si O O Si O Si O O Si O O O Si O Si O O O O O Si O Si O O O O Hf O Hf O Hf O O Hf O Hf Hf O O Hf O O O Hf O Hf O Hf O O O Hf O Hf O Hf Hf O Hf O O O O O O O O O O O O Hf O O O O Hf Hf O O Hf O O O Hf Hf Hf O Hf O O Hf O O O O V V V V O O O O O V O O V O O V V V O O O V O V V O O O O O O O O O O O O O O O O", "tags": "011011000100011110110110101111011001110111111100100100111010000011000100212111112222122221121212211111221112212111212121221212121222212221112211111111111111111111111111111111111111111111", "positions_angstrom": [[5.265, 9.789, 6.369], [7.519, 5.775, 9.381], [9.113, 4.147, 15.66], [4.364, 3.748, 6.774], [8.568, 5.243, 10.521], [3.708, 7.339, 11.468], [2.082, 4.79, 7.424], [4.171, 7.804, 8.382], [0.012, 1.104, 7.096], [4.157, 10.437, 12.102], [4.382, 6.175, 8.102], [0.307, 8.926, 6.104], [2.952, 1.602, 7.579], [0.541, 5.697, 11.25], [7.502, 8.159, 10.86], [7.853, 4.078, 13.262], [6.709, 2.954, 11.047], [5.263, 8.869, 7.746], [2.048, 1.236, 16.105], [6.588, 1.832, 13.442], [6.665, 4.502, 8.895], [3.157, 1.042, 11.534], [1.791, 2.932, 9.316], [0.81, 10.486, 6.208], [6.307, 0.782, 14.646], [8.231, 9.89, 6.341], [8.727, 7.63, 13.632], [5.421, 9.484, 12.395], [2.589, 3.886, 12.84], [8.903, 5.528, 18.15], [0.596, 0.721, 8.594], [6.589, 3.235, 12.662], [5.088, 1.39, 15.52], [3.448, 6.298, 5.733], [4.139, 8.991, 5.443], [6.566, 9.458, 11.199], [8.613, 9.76, 15.878], [3.866, 2.455, 11.523], [2.056, 1.378, 8.912], [2.218, 7.924, 11.959], [8.896, 8.338, 9.983], [8.555, 8.938, 14.477], [6.656, 6.974, 10.095], [2.864, 3.861, 15.504], [10.036, 4.604, 10.488], [10.232, 3.228, 11.319], [1.498, 8.148, 5.313], [10.365, 4.466, 8.901], [7.941, 4.809, 14.721], [6.758, 9.815, 5.683], [2.825, 8.132, 7.524], [5.8, 3.474, 9.792], [8.307, 6.558, 8.194], [2.994, 7.885, 5.916], [3.912, 7.908, 9.966], [2.808, 0.536, 10.028], [3.977, 4.145, 11.823], [8.932, 0.849, 6.733], [10.298, 7.66, 13.012], [9.318, 9.075, 5.415], [3.603, 5.219, 6.994], [0.397, 2.699, 6.986], [4.455, 2.186, 7.38], [5.073, 0.924, 6.544], [4.573, 4.378, 10.301], [3.406, 5.795, 11.798], [5.297, 2.321, 8.78], [10.45, 8.149, 7.523], [1.056, 3.74, 8.094], [8.528, 6.309, 14.53], [9.045, 8.014, 8.352], [8.076, 9.159, 7.774], [2.987, 5.928, 26.596], [9.983, 10.116, 23.016], [9.983, 5.928, 26.592], [10.119, 8.788, 21.4], [0.837, 7.543, 17.223], [4.667, 6.032, 22.559], [4.445, 10.397, 20.874], [8.049, 0.8, 22.448], [9.976, 3.118, 26.652], [2.982, 0.677, 26.602], [1.234, 1.969, 26.23], [1.238, 0.716, 24.646], [7.83, 7.619, 18.69], [9.989, 9.807, 25.132], [9.988, 0.679, 26.603], [1.233, 3.442, 24.843], [4.735, 7.217, 26.228], [8.518, 4.37, 21.075], [4.985, 7.843, 21.394], [6.484, 8.367, 26.655], [8.225, 5.906, 22.486], [6.48, 0.677, 26.588], [3.02, 8.833, 21.365], [8.242, 0.71, 24.646], [2.986, 4.555, 25.124], [3.028, 7.362, 22.792], [4.648, 2.573, 20.793], [3.035, 4.911, 22.98], [5.243, 5.605, 16.7], [2.816, 2.103, 22.515], [9.98, 4.553, 25.126], [8.221, 5.964, 24.646], [1.343, 6.187, 22.568], [4.591, 1.162, 22.485], [6.451, 1.895, 22.677], [6.478, 4.557, 25.128], [2.987, 3.12, 26.652], [7.892, 7.094, 20.753], [2.985, 8.37, 26.654], [11.13, 4.097, 17.575], [4.808, 9.147, 16.986], [2.39, 9.002, 15.582], [8.239, 8.688, 24.843], [10.009, 2.131, 22.321], [6.48, 5.925, 26.606], [8.148, 1.633, 20.51], [4.723, 0.708, 24.64], [3.547, 6.776, 17.23], [6.485, 9.799, 25.125], [6.477, 3.118, 26.652], [2.994, 10.098, 23.021], [4.736, 8.684, 24.835], [8.215, 9.588, 21.241], [4.73, 1.968, 26.222], [4.779, 9.957, 18.913], [4.732, 3.432, 24.827], [10.022, 4.742, 23.009], [8.234, 7.217, 26.23], [1.238, 8.688, 24.833], [1.239, 5.965, 24.641], [8.227, 3.438, 24.833], [1.279, 0.942, 22.603], [1.238, 7.221, 26.224], [2.986, 9.806, 25.126], [4.739, 5.961, 24.644], [3.774, 2.198, 16.706], [0.482, 3.017, 14.125], [6.501, 3.564, 19.335], [8.23, 1.971, 26.224], [9.99, 8.367, 26.655], [4.682, 5.198, 20.583], [10.542, 3.176, 19.815], [8.64, 2.664, 17.872], [6.657, 8.491, 21.58], [0.238, 2.087, 12.6], [9.992, 3.652, 21.396], [9.431, 4.163, 17.388], [9.937, 7.238, 22.64], [1.34, 9.909, 18.004], [1.347, 7.613, 21.019], [1.62, 6.117, 19.023], [6.439, 4.968, 22.967], [4.729, 3.774, 19.711], [3.094, 8.688, 19.281], [6.532, 4.728, 15.459], [1.803, 4.141, 14.279], [9.554, 1.093, 12.851], [1.696, 1.131, 12.289], [3.844, 8.042, 16.165], [1.356, 4.469, 19.289], [1.11, 6.728, 12.52], [7.833, 7.538, 12.309], [6.451, 8.799, 19.518], [6.433, 0.886, 18.572], [7.435, 2.124, 19.084], [1.429, 5.888, 14.013], [1.192, 7.966, 18.706], [1.354, 10.205, 16.385], [4.866, 7.11, 15.192], [3.851, 1.068, 18.237], [5.248, 4.141, 12.866], [5.951, 9.884, 13.859], [6.44, 6.494, 17.85], [2.794, 3.676, 19.282], [10.029, 8.23, 19.312], [6.42, 9.896, 22.83], [1.227, 10.115, 21.102], [8.256, 8.843, 17.14], [6.871, 7.459, 22.914], [4.832, 7.965, 12.416], [0.97, 4.818, 21.085], [7.588, 0.5, 15.603], [10.162, 10.297, 15.894], [4.626, 3.872, 17.619]]}, "notes_on_the_results": {"note": "This is one small cell. Its step scatters from cell to cell by 0.6 to 1.2 V, depending on the layer, so only the mean of many is a prediction. A state's shares are as the DFT code divides it among the atoms, and another division would give other shares. In 27 of the 111 cells in the mean, cutting 3 bonds or fewer would part the two films. The other 84 have a mean shift of −0.61 ± 0.08 V."}, "run_times": ["melt and quench of 2 cells with the learned potential PET-MAD, 64 runs (186 atoms): 2,496 to 8,073 s each on 4 vCPUs (AMD EPYC, Intel Xeon).", "r²SCAN relaxation, 127 runs (186 atoms): 136 to 1,476 s each on 16 vCPUs (AMD EPYC, Intel Xeon).", "HSE06 single point, 4 runs (186 atoms): 783 to 1,793 s each on 16 vCPUs (AMD EPYC, Intel Xeon)."]}